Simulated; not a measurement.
{"formula": "SrPrCuSe3", "space_group": "Pnma", "property": "effective masses", "method": {"name": "r²SCAN+rVV10 without spin–orbit coupling or phonons, as the bare bands' conductivity masses, averaged over each edge's carriers at 300 K", "program": "Our DFT code and BoltzTraP2 26.3.1", "known_error": "We have no test with 4f electrons in the core, and in our tests against HSE06 with spin–orbit coupling, r²SCAN's mean masses were 8% off for the electrons of 12 semiconductors and 13% off for the holes of nine, which were mostly too light."}, "notes": ["A carrier's mass is the harmonic mean over directions.", "The distance to the next band is the least at one k-point, among the states within 0.1 eV of the edge.", "Real 4f levels, which are left out, can lie within the gap, and then take the place of a band edge.", "The remaining notes are on the crystal's structure and ground state.", "Pr is calculated as trivalent, with its 4f electrons held in the core, so their moment and levels are left out. Its PAW file is pslibrary's, regenerated with an added f projector that was set by agreement with VASP.", "r²SCAN+rVV10 puts Cu's and Ag's filled d levels too high, so such a compound's gap is typically 0.6 to 1.1 eV too narrow, and can close."], "structure": {"cell": {"a": 11.037, "b": 4.149, "c": 13.436}, "sites": [["Sr", "4c", 0.2138, 0.25, 0.0017], ["Pr", "4c", 0.4825, 0.25, 0.7655], ["Cu", "4c", 0.2657, 0.25, 0.2787], ["Se", "4c", 0.1033, 0.25, 0.4025], ["Se", "4c", 0.2395, 0.25, 0.672], ["Se", "4c", 0.4482, 0.25, 0.3841]], "relaxed_in": "r²SCAN+rVV10", "starting_structure": "a calculated one from the Materials Project"}, "values": {"electron_mass_mₑ": 0.62, "electron_masses_by_direction_mₑ": {"along b": 0.34, "along a": 0.99, "along c": 1.1}, "electron_density_of_states_mass_mₑ": 0.72, "effective_density_of_conduction_states_at_300_K_per_cm3": 1.5e+19, "conduction_bottom_at": "Γ", "distance_to_the_next_conduction_band_eV": 0.22, "hole_mass_mₑ": 1.2, "hole_masses_by_direction_mₑ": {"along b": 0.79, "along a": 1.4, "along c": 2.0}, "hole_density_of_states_mass_mₑ": 1.6, "effective_density_of_valence_states_at_300_K_per_cm3": 5.3e+19, "valence_top_at": "Γ", "distance_to_the_next_valence_band_eV": 0.0}, "ground_state": {"method": "r²SCAN+rVV10", "program": "our DFT code", "energy_above_hull_meV_per_atom": 0, "magnetic_order_without_4f_moments": "none"}, "run_times": {"this_property": ["Our DFT code, r²SCAN+rVV10 single point with band energies, 6 runs (24 atoms, 20 k-points): from 20 s (bands at 27 k-points) to 74 s (bands at 320 k-points) on 16 vCPUs (AMD EPYC), summing to 4.9 min.", "BoltzTraP2, band interpolation and Boltzmann transport (24 atoms, 12 bands, 351 irreducible k-points): 8 s on 4 vCPUs (AMD EPYC).", "Together these used 79 vCPU-minutes."]}}